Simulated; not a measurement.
{"formula": "CuTi2O2(PO4)2", "space_group": "P2_1/c", "property": "surface energy and band edges", "of": {"face": "(1 0 0)", "termination": "half a plane of Cu, with O at 0.37 Å beneath it as cut"}, "method": {"name": "r²SCAN on a slab, with HSE06 for the band edges that are marked so", "program": "dft", "known_error": "Magnets with a gap are untested, and on ten faces of other crystals ionisation energies were on average 0.8 eV too low in r²SCAN and 0.4 eV off in HSE06, and up to 1.7 and 1.1 too low."}, "notes": ["The slab was started in the crystal's magnetic order, and no other was tried at the face.", "The moments are sizes, for each element's outermost atoms, however deep those lie. Each is within a sphere whose radius is about 0.4 of its atom's shortest bond, so a change in that bond at the face changes the value by that alone.", "The cut leaves half of one plane on each side, and a face that ends in a whole plane can have very different values.", "The cut breaks 11.4 Cu–O (1.95 to 2.33 Å) and 7.6 Ti–O (2.11 Å) bonds per nm², for the two new faces together.", "The slab's atoms weren't shaken in DFT, so any distortion that orders the orbitals at the face may have been missed. In our tests with a U on six faces whose ions have a choice of orbitals, shaking lowered two surface energies, by 12 and 23%.", "The slab is bare and stoichiometric. A learned potential (PET-OMat) chose its cut and starting positions, from which r²SCAN relaxed it, with its middle held. A reconstruction may have been missed.", "The remaining notes are on the crystal's structure and ground state.", "A crystal with this formula and space group has been made, but this one began from another, predicted structure, and needn't have the same arrangement of atoms.", "r²SCAN can choose the wrong magnetic order, or give one to a crystal that really has none."], "caution": "Some of these results are doubtful; see the notes after them.", "structure": {"cell": {"a": 7.257, "b": 7.068, "c": 7.476, "beta": 117.89}, "sites": [["Cu", "2a", 0, 0, 0], ["Ti", "4e", 0.2628, 0.2205, 0.7969], ["P", "4e", 0.251, 0.6328, 0.002], ["O", "4e", 0.0577, 0.7374, 0.3976], ["O", "4e", 0.2246, 0.1534, 0.002], ["O", "4e", 0.2418, 0.5201, 0.1726], ["O", "4e", 0.2502, 0.4994, 0.8405], ["O", "4e", 0.4432, 0.7398, 0.5895]], "relaxed_in": "r²SCAN", "starting_structure": "a calculated one from the Open Quantum Materials Database", "slab": {"atoms": 90, "thickness_A": 19.2, "surface_cell": {"a": 7.07, "b": 7.48, "gamma": 90.0}}}, "values": {"surface_energy_J_per_m2": 1.01, "ionisation_energy_eV": 7.31, "electron_affinity_eV": 5.82, "ionisation_energy_hse06_eV": 8.76, "electron_affinity_hse06_eV": 4.73, "gap_at_face_eV": 1.49, "tensile_surface_stress_averaged_over_directions_N_per_m": 1.1, "outer_atoms_move_out_from_slab_middle_A": {"Cu": -0.71}, "moment_within_spheres_of_topmost_atoms_μB": {"Cu": 0.64}, "their_moment_within_spheres_in_the_crystal_μB": {"Cu": 0.69}}, "ground_state": {"method": "r²SCAN", "program": "dft", "energy_above_hull_meV_per_atom": 0, "magnetic_order": "antiferromagnetic", "kind_of_order_is_decided_in_this_method": false}, "notes_on_the_results": {"notes": ["The surface stress isn't converged with thickness: a thinner slab gives 0.5 N/m.", "The remaining notes are on the crystal's structure and ground state.", "The magnetic order is undecided, since the lowest states are too close to rank with confidence.", "The gap depends on the order: in r²SCAN and on the same k-points, another state, with a net moment of 1.0 μB per formula unit, has a gap that is 0.08 eV narrower.", "Without a U, the gap in r²SCAN of a compound with moments on an open d shell can be several times too narrow."]}, "run_times": {"this_property": ["The learned potential PET-OMat, first guess at the structure, which DFT may not use (30 atoms): 12 s on 4 vCPUs (AMD EPYC).", "The learned potential PET-OMat, screening and relaxations of candidate slabs, 4 runs: from 2.1 min (at most 96 atoms, 1 face) to 12 min (at most 96 atoms, 10 faces) on 16 vCPUs, summing to 20 min.", "r²SCAN relaxation in a fixed cell, 6 runs (spin-polarised, cell with vacuum): from 87 s (90 atoms, 6 k-points, 7 steps) to 4.0 min (60 atoms, 9 k-points, 9 steps) on 16 vCPUs, summing to 17 min.", "r²SCAN single point, 12 runs (spin-polarised): from 11 s (30 atoms, 36 k-points) to 3.3 min (150 atoms, 6 k-points, cell with vacuum) on 16 vCPUs, summing to 11 min.", "r²SCAN single point with band energies, 4 runs (spin-polarised): from 9 s (30 atoms, 3×3×3 k-mesh, bands at 1 k-point) to 8.2 min (150 atoms, 6 k-points, bands at 17 k-points, cell with vacuum) on 16 vCPUs, summing to 15 min.", "HSE06 single point with band energies (30 atoms, 3×3×3 k-mesh, bands at 2 k-points, spin-polarised): 1.8 min on 16 vCPUs (Intel Xeon).", "HSE06 single point, 3 runs (spin-polarised, cell with vacuum): from 2.9 min (60 atoms, 4 k-points) to 6.7 min (90 atoms, 2 k-points) on 16 vCPUs (Intel Xeon), summing to 13 min.", "Together these used 21 vCPU-hours.", "These runs were for 3 cuts of its faces together."]}}